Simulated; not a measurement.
{"series": "Al(acac)* → Al* + acac* (acac is acetylacetonate, C5H7O2), on the clean faces of conductors", "what_changes": "the face", "about": "These values are gathered from the members' own records, and the series may have further members that aren't given here. A pair of members is compared in the methods that have both. The methods disagree on it if two put it in opposite orders, each by more than any stated margin, and it's otherwise too close to tell if one is within that margin. Signs are counted likewise. A percentage is null where the mean size is within the margin. Agreement between methods doesn't show that they're right.", "quantities": [{"quantity": "the reaction's energy, in eV", "methods_and_checks": ["Plane-wave PAW DFT. rev-vdW-DF2 made the structures and vibrations, from starts that learned potentials proposed, and r²SCAN+rVV10, optB88-vdW and RPBE are single points on those structures. optB88-vdW is close kin to rev-vdW-DF2, so their agreement shows little, and RPBE has no dispersion, so it binds large fragments too weakly. A star marks what is adsorbed. Each fragment is alone in its cell on a clean face, where a film that grows is crowded and rough. Energies are electronic, with no zero-point energy unless they say so. Against 9 binding energies of H, O and small molecules on Ru, Rh and Ir, derived from measurements, the mean absolute error was 0.33 eV (29% of the mean size) in rev-vdW-DF2, 0.49 (43%) in r²SCAN+rVV10, 0.33 (29%) in optB88-vdW and 0.29 (25%) in RPBE. In rev-vdW-DF2, all of them were too strong. RPBE's error is mostly that of NH₃ and two alkanes, which it binds too weakly or not at all. In rev-vdW-DF2, 7 differences between them of over 0.2 eV (0.61 on average) were 25% off, and 100% had the right sign. So rev-vdW-DF2 missed our pass mark (0.2 eV and 25%, with differences under 50% off and 85% right in sign). Trends between faces are barely tested. No measured case had a halogen, a precursor or a large ligand, or was on Mo or a compound. In all 26 whole reactions that were checked against tabulated enthalpies (of metal halides, carbonyls and RuO₄), all four methods put the way from the gaseous precursor to the film too far uphill, by a mean 1.6 to 1.9 eV a molecule (47% to 57% of the mean size). Their spread doesn't show this error, and how it's shared among the steps is unknown."], "members": [{"member": "Al₃Sc(111)", "rev-vdW-DF2": -0.1, "r²SCAN+rVV10": -0.09, "optB88-vdW": -0.13, "RPBE": 0.4}, {"member": "Co(0001)", "rev-vdW-DF2": 1.28, "r²SCAN+rVV10": 1.41, "optB88-vdW": 1.45, "RPBE": 2.49}, {"member": "CoAl(110)", "rev-vdW-DF2": 0.86, "r²SCAN+rVV10": 0.79, "optB88-vdW": 1.06, "RPBE": 2.06}, {"member": "Cu(111)", "rev-vdW-DF2": 2.3, "r²SCAN+rVV10": 2.19, "optB88-vdW": 2.32, "RPBE": 2.82}, {"member": "Ir(111)", "rev-vdW-DF2": 1.48, "r²SCAN+rVV10": 1.45, "optB88-vdW": 1.68, "RPBE": 2.43}, {"member": "IrAl(110)", "rev-vdW-DF2": 1.41, "r²SCAN+rVV10": 1.5, "optB88-vdW": 1.55, "RPBE": 2.44}, {"member": "Mo(110)", "rev-vdW-DF2": 0.21, "r²SCAN+rVV10": 0.26, "optB88-vdW": 0.13, "RPBE": 0.01}, {"member": "Mo(111)", "rev-vdW-DF2": -0.1, "r²SCAN+rVV10": -0.19, "optB88-vdW": -0.08, "RPBE": -0.07}, {"member": "Mo(321)", "rev-vdW-DF2": -0.15, "r²SCAN+rVV10": -0.16, "optB88-vdW": -0.03, "RPBE": 0.15}, {"member": "Ni(111)", "rev-vdW-DF2": 1.46, "r²SCAN+rVV10": 1.16, "optB88-vdW": 1.62, "RPBE": 2.59}, {"member": "NiAl(100)", "rev-vdW-DF2": -0.66, "r²SCAN+rVV10": -0.66, "optB88-vdW": -0.73, "RPBE": -0.7}, {"member": "NiAl(110)", "rev-vdW-DF2": 1.5, "r²SCAN+rVV10": 1.76, "optB88-vdW": 1.43, "RPBE": 1.85}, {"member": "Ni₂Al₃(10-11)", "rev-vdW-DF2": -0.33, "r²SCAN+rVV10": -0.5, "optB88-vdW": -0.3, "RPBE": -0.42}, {"member": "Pt(111)", "rev-vdW-DF2": 2.1, "r²SCAN+rVV10": 2.04, "optB88-vdW": 2.29, "RPBE": 3.01}, {"member": "Rh(100)", "rev-vdW-DF2": 0.55, "r²SCAN+rVV10": 0.62, "optB88-vdW": 0.57, "RPBE": 0.56}, {"member": "Rh(111)", "rev-vdW-DF2": 1.24, "r²SCAN+rVV10": 1.13, "optB88-vdW": 1.41, "RPBE": 2.32}, {"member": "Rh(211)", "rev-vdW-DF2": 0.81, "r²SCAN+rVV10": 0.83, "optB88-vdW": 0.82, "RPBE": 0.76}, {"member": "RhAl(110)", "rev-vdW-DF2": 1.45, "r²SCAN+rVV10": 1.57, "optB88-vdW": 1.56, "RPBE": 2.48}, {"member": "Ru(0001)", "rev-vdW-DF2": 0.89, "r²SCAN+rVV10": 0.97, "optB88-vdW": 0.96, "RPBE": 0.89}, {"member": "Ru(10-11)", "rev-vdW-DF2": 0.12, "r²SCAN+rVV10": 0.06, "optB88-vdW": 0.31, "RPBE": 0.31}, {"member": "Ru(10-15)", "rev-vdW-DF2": 0.4, "r²SCAN+rVV10": 0.39, "optB88-vdW": 0.42, "RPBE": 0.33}, {"member": "RuAl(100)", "rev-vdW-DF2": 1.0, "r²SCAN+rVV10": 1.17, "optB88-vdW": 1.02, "RPBE": 0.63}, {"member": "RuAl(110)", "rev-vdW-DF2": 0.43, "r²SCAN+rVV10": 0.45, "optB88-vdW": 0.59, "RPBE": 1.57}, {"member": "η₂-CuAl(001)", "rev-vdW-DF2": 0.51, "r²SCAN+rVV10": 0.54, "optB88-vdW": 0.51, "RPBE": -0.03}, {"member": "θ-CuAl₂(001)", "note": "Al(acac)* moves an atom of the slab by 0.81 Å, so it doesn't simply lie on the face as that was cut. acac* moves an atom of the slab by 0.8 Å, so it doesn't simply lie on the face as that was cut.", "rev-vdW-DF2": -0.39, "r²SCAN+rVV10": -0.44, "optB88-vdW": -0.34, "RPBE": -0.58}, {"member": "θ-CuAl₂(101)", "rev-vdW-DF2": 0.12, "r²SCAN+rVV10": 0.12, "optB88-vdW": 0.15, "RPBE": -0.15}], "agreement": {"margin": 0.05, "all methods but RPBE": {"on_each_member's_sign": {"agree": 25, "disagree": 0, "too_close_to_tell": 1}, "on_each_pair's_order": {"agree": 292, "disagree": 14, "too_close_to_tell": 19}}, "all methods": {"on_each_member's_sign": {"agree": 21, "disagree": 3, "too_close_to_tell": 2}, "on_each_pair's_order": {"agree": 270, "disagree": 38, "too_close_to_tell": 17}}, "r²SCAN+rVV10 against rev-vdW-DF2": {"on_each_member's_sign": {"agree": 26, "disagree": 0}, "on_each_pair's_order": {"agree": 301, "disagree": 2, "too_close_to_tell": 22}, "mean_difference": -0.000769, "mean_absolute_difference_as_percent_of_the_mean_size": 9.7, "mean_absolute_difference_in_changes_between_members_as_percent_of_their_mean_size": 13.7}, "optB88-vdW against rev-vdW-DF2": {"on_each_member's_sign": {"agree": 25, "disagree": 0, "too_close_to_tell": 1}, "on_each_pair's_order": {"agree": 298, "disagree": 3, "too_close_to_tell": 24}, "mean_difference": 0.0712, "mean_absolute_difference_as_percent_of_the_mean_size": 10.8, "mean_absolute_difference_in_changes_between_members_as_percent_of_their_mean_size": 11.4}, "RPBE against rev-vdW-DF2": {"on_each_member's_sign": {"agree": 21, "disagree": 3, "too_close_to_tell": 2}, "on_each_pair's_order": {"agree": 276, "disagree": 26, "too_close_to_tell": 23}, "mean_difference": 0.375, "mean_absolute_difference_as_percent_of_the_mean_size": 61.3, "mean_absolute_difference_in_changes_between_members_as_percent_of_their_mean_size": 72.1}}}, {"quantity": "the barrier, as the rise from the reactants to the highest of them, the top and the products, in eV", "methods_and_checks": ["Plane-wave PAW DFT. rev-vdW-DF2 made the structures and vibrations, from starts that learned potentials proposed, and r²SCAN+rVV10, optB88-vdW and RPBE are single points on those structures. optB88-vdW is close kin to rev-vdW-DF2, so their agreement shows little, and RPBE has no dispersion, so it binds large fragments too weakly. A star marks what is adsorbed. Each fragment is alone in its cell on a clean face, where a film that grows is crowded and rough. Energies are electronic, with no zero-point energy unless they say so. Against 15 barriers of small molecules on Ru, Rh, Ir and NiAl, derived from measurements (three are those of functionals that match molecular beams, one of them RPBE), the mean absolute error was 0.41 eV (46% of the mean size) in rev-vdW-DF2, 0.50 (55%) in r²SCAN+rVV10, 0.35 (39%) in optB88-vdW and 0.16 (18%) in RPBE. On average rev-vdW-DF2 put the 7 from the gas 0.56 eV (77%) too low, the 5 splittings on the surface 0.29 eV (31%) too low and the 3 recombinations 0.28 eV (22%) too high. In rev-vdW-DF2, 29 differences between them of over 0.2 eV (0.87 on average) were 58% off, and 86% had the right sign. So rev-vdW-DF2 missed our pass mark (0.2 eV and 25%, with differences under 50% off and 85% right in sign). RPBE met it. Trends between faces are barely tested. No measured case had a halogen, a precursor or a large ligand, or was on Mo or a silicide. In all 26 whole reactions that were checked against tabulated enthalpies (of metal halides, carbonyls and RuO₄), all four methods put the way from the gaseous precursor to the film too far uphill, by a mean 1.6 to 1.9 eV a molecule (47% to 57% of the mean size). Their spread doesn't show this error, and how it's shared among the steps is unknown."], "members": [{"member": "Al₃Sc(111)", "rev-vdW-DF2": 0.76, "r²SCAN+rVV10": 1.05, "optB88-vdW": 0.73, "RPBE": 1.7}, {"member": "Co(0001)", "rev-vdW-DF2": 1.44, "r²SCAN+rVV10": 1.58, "optB88-vdW": 1.61, "RPBE": 2.71}, {"member": "CoAl(110)", "rev-vdW-DF2": 1.79, "r²SCAN+rVV10": 1.93, "optB88-vdW": 1.78, "RPBE": 2.57}, {"member": "Cu(111)", "rev-vdW-DF2": 2.34, "r²SCAN+rVV10": 2.31, "optB88-vdW": 2.33, "RPBE": 2.9}, {"member": "Ir(111)", "rev-vdW-DF2": 1.98, "r²SCAN+rVV10": 2.06, "optB88-vdW": 2.15, "RPBE": 2.94}, {"member": "IrAl(110)", "r²SCAN+rVV10": 2.7, "optB88-vdW": 2.5, "RPBE": 3.12}, {"member": "Mo(110)", "rev-vdW-DF2": 0.69, "r²SCAN+rVV10": 0.88, "optB88-vdW": 0.61, "RPBE": 0.58}, {"member": "Mo(111)", "note": "The reactants are still whole on both sides of this saddle, so it only changes how they're bound. ", "rev-vdW-DF2": 0.89, "r²SCAN+rVV10": 0.95, "optB88-vdW": 0.81, "RPBE": 0.79}, {"member": "Mo(321)", "note": "On a rigid slab the saddle has no imaginary mode, so its lowest one is left out of the rates.", "rev-vdW-DF2": 0.88, "r²SCAN+rVV10": 0.92, "optB88-vdW": 0.97, "RPBE": 1.23}, {"member": "Ni(111)", "rev-vdW-DF2": 1.71, "r²SCAN+rVV10": 1.63, "optB88-vdW": 1.86, "RPBE": 2.91}, {"member": "NiAl(100)", "note": "The reactants are still whole on both sides of this saddle, so it only changes how they're bound.", "rev-vdW-DF2": 0.39, "r²SCAN+rVV10": 0.56, "optB88-vdW": 0.33, "RPBE": 0.38}, {"member": "NiAl(110)", "rev-vdW-DF2": 1.69, "r²SCAN+rVV10": 2.07, "optB88-vdW": 1.59, "RPBE": 2.16}, {"member": "Ni₂Al₃(10-11)", "rev-vdW-DF2": 0.83, "r²SCAN+rVV10": 0.87, "optB88-vdW": 0.87, "RPBE": 0.87}, {"member": "Pt(111)", "rev-vdW-DF2": 2.4, "r²SCAN+rVV10": 2.45, "optB88-vdW": 2.5, "RPBE": 3.16}, {"member": "Rh(100)", "note": "The reactants are still whole on both sides of this saddle, so it only changes how they're bound.", "rev-vdW-DF2": 1.09, "r²SCAN+rVV10": 1.28, "optB88-vdW": 0.99, "RPBE": 0.95}, {"member": "Rh(111)", "rev-vdW-DF2": 1.64, "r²SCAN+rVV10": 1.63, "optB88-vdW": 1.78, "RPBE": 2.72}, {"member": "Rh(211)", "rev-vdW-DF2": 1.68, "r²SCAN+rVV10": 1.75, "optB88-vdW": 1.7, "RPBE": 1.82}, {"member": "RhAl(110)", "note": "On a rigid slab the saddle has no imaginary mode, so its lowest one is left out of the rates. ", "rev-vdW-DF2": 2.22, "r²SCAN+rVV10": 2.49, "optB88-vdW": 2.27, "RPBE": 3.19}, {"member": "Ru(0001)", "rev-vdW-DF2": 1.19, "r²SCAN+rVV10": 1.36, "optB88-vdW": 1.24, "RPBE": 1.24}, {"member": "Ru(10-11)", "rev-vdW-DF2": 1.35, "r²SCAN+rVV10": 1.46, "optB88-vdW": 1.45, "RPBE": 1.5}, {"member": "Ru(10-15)", "rev-vdW-DF2": 1.11, "r²SCAN+rVV10": 1.2, "optB88-vdW": 1.12, "RPBE": 1.12}, {"member": "RuAl(100)", "rev-vdW-DF2": 1.29, "r²SCAN+rVV10": 1.33, "optB88-vdW": 1.28, "RPBE": 0.84}, {"member": "RuAl(110)", "rev-vdW-DF2": 1.19, "r²SCAN+rVV10": 1.29, "optB88-vdW": 1.33, "RPBE": 2.36}, {"member": "η₂-CuAl(001)", "note": "The reactants are still whole on both sides of this saddle, so it only changes how they're bound.", "rev-vdW-DF2": 1.23, "r²SCAN+rVV10": 1.34, "optB88-vdW": 1.26, "RPBE": 0.54}, {"member": "θ-CuAl₂(001)", "note": "Al(acac)* moves an atom of the slab by 0.81 Å, so it doesn't simply lie on the face as that was cut. acac* moves an atom of the slab by 0.8 Å, so it doesn't simply lie on the face as that was cut. The top moves an atom of the slab by 0.85 Å, so it doesn't simply lie on the face as that was cut.", "rev-vdW-DF2": 0.63, "r²SCAN+rVV10": 0.76, "optB88-vdW": 0.67, "RPBE": 0.63}, {"member": "θ-CuAl₂(101)", "rev-vdW-DF2": 0.75, "r²SCAN+rVV10": 0.98, "optB88-vdW": 0.71, "RPBE": 0.58}]}]}